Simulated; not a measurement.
{"formula": "LiRhO2", "space_group": "Fd-3m", "property": "refractive index and optical absorption", "method": {"name": "r²SCAN by independent particles, moved to HSE06's gap, without excitons, local fields, phonons or spin–orbit coupling", "program": "dft", "known_error": "In our tests on 54 crystals with direct gaps over 1.2 eV, it missed the refractive index measured below the gap by 3% on average, while Abbe numbers were about a quarter too high, and absorption near the edge was often only half the measured."}, "notes": ["If this gap lies between the filled and the empty d levels of Rh, excitations within that shell can absorb light far below it.", "The onsets share the error of HSE06's gap. In our tests on 13 compounds of Ru, Rh or Os without moments, to which it gave under 2.3 eV, HSE06's gap was always wider than the measured one, by 0.35 eV on average.", "Coordinates of k are in the reciprocal axes of the conventional cell.", "The remaining notes are on the crystal's structure and ground state.", "A real form can lie above another if it is made at high pressure or temperature. DFT can also misrank two forms, as r²SCAN puts rutile above anatase, and hcp Co above bcc.", "In our tests on compounds of Rh, Ir, Pd, Pt or Au with oxygen or a halogen, the gap in r²SCAN was typically 30 to 50% narrower than HSE06's, which may itself be too wide."], "structure": {"origin_choice": 2, "cell": {"a": 8.479}, "sites": [["Li", "16c", 0, 0, 0], ["Rh", "16d", 0.5, 0.5, 0.5], ["O", "32e", 0.2571, 0.2571, 0.2571]], "relaxed_in": "r²SCAN", "starting_structure": "a calculated one from the Materials Project"}, "values": {"refractive_index_at_long_wavelengths": 2.36, "electronic_permittivity": 5.58, "refractive_index_at_589_nm": 2.47, "abbe_number": 15, "onset_of_direct_absorption_at_1_per_μm_eV": 3.53, "onset_above_band_gap_eV": 0.16, "onset_of_direct_absorption_at_10_per_μm_eV": 3.59, "direct_absorption_at_589_nm_per_μm": 0, "efficiency_of_an_ideal_solar_cell_0.5_μm_thick_by_direct_absorption_percent": 1.3}, "ground_state": {"method": "r²SCAN", "program": "dft", "energy_above_hull_meV_per_atom": 8, "magnetic_order": "none"}, "notes_on_the_results": {"notes": ["Every transition is moved up by 1.52 eV, which makes the least direct gap 3.37 eV, as in HSE06. That is also its band gap.", "The transition across r²SCAN's least direct gap, at a point near k = (0.95, 0, 0), is forbidden or nearly so: its Kane energy 2|p|²/m is under 0.01 eV. No transition at that point up to 3.0 eV higher has a mean Kane energy of 1 eV.", "Up to 10 eV, the mean ε₂, smoothed, has peaks of 6.4 at 4.8 eV, 12 at 7.2 eV and 12 at 7.7 eV.", "The remaining notes are on the crystal's structure and ground state.", "The crystal lies 8 meV per atom above another structure of this formula, a measured one (COD 1008161) in space group R-3m."]}, "run_times": {"this_property": ["HSE06 single point with band energies (16 atoms, 4×4×4 k-mesh, bands at 1 k-point): 19 s on 16 vCPUs (AMD EPYC).", "r²SCAN single point with independent-particle optics, 2 runs (16 atoms, 5×5×5 k-mesh): 8 s (1 k-point for the optics, 42 empty bands) and 2.0 min (59 empty bands) on 4 vCPUs (AMD EPYC).", "Together these used 14 vCPU-minutes."]}}